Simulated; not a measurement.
{"formula": "Na2Zn2Si2O7", "space_group": "Ama2", "property": "piezoelectric response", "method": {"name": "r²SCAN, from the Berry phases and stresses of strained cells, the Born charges and the vibrations at Γ, at 0 K", "program": "dft", "known_error": "In our tests of r²SCAN on three crystals like wurtzite, d₃₃ was 2 to 20% from the measured one, and a soft crystal's coefficients, or those whose electrons' and atoms' parts largely cancel, can be much further off."}, "notes": ["The coefficients are the independent ones of one domain, in Voigt's notation, with x along a and y in the plane of a and b. e is for a held strain, and d for a free crystal. Both change sign in the inverted crystal.", "The remaining notes are on the crystal's structure and ground state.", "The gap in r²SCAN is typically 20 to 30% too narrow, by our tests."], "structure": {"cell": {"a": 13.634, "b": 9.2, "c": 5.089}, "sites": [["Na", "4a", 0, 0, 0], ["Na", "4b", 0.25, 0.0361, 0.0139], ["Zn", "8c", 0.0801, 0.2141, 0.5474], ["Si", "8c", 0.1403, 0.3787, 0.0407], ["O", "4b", 0.25, 0.312, 0.1173], ["O", "8c", 0.0625, 0.2636, 0.1735], ["O", "8c", 0.1271, 0.3875, 0.7266], ["O", "8c", 0.1285, 0.036, 0.6785]], "relaxed_in": "r²SCAN", "starting_structure": "a calculated one from the Materials Project"}, "values": {"largest_longitudinal_e_C_per_m2": 0.55, "largest_longitudinal_d_pC_per_N": 5.5, "largest_shear_d_pC_per_N": 13.1, "size_of_hydrostatic_d_pC_per_N": 0.5, "largest_longitudinal_g_mV_m_per_N": 78.6, "largest_thickness_coupling_k2_percent": 3.3, "largest_shear_thickness_coupling_k2_percent": 8.6, "largest_clamped_film_e31f_C_per_m2": 0.71, "largest_harvesting_figure_GPa": 7.6, "e_C_per_m2": {"e15": -0.01, "e24": 0.49, "e31": 0.11, "e32": 0.14, "e33": -0.55}, "d_pC_per_N": {"d15": -0.3, "d24": 13.1, "d31": 1.0, "d32": 3.2, "d33": -4.6}, "elastic_constants_GPa": {"C11": 175, "C12": 33.6, "C13": 37.1, "C22": 97.6, "C23": 42.6, "C33": 155, "C44": 37.0, "C55": 38.3, "C66": 32.3}}, "ground_state": {"method": "r²SCAN", "program": "dft", "energy_above_hull_meV_per_atom": 0, "magnetic_order": "none"}, "notes_on_the_results": {"notes": ["The longitudinal e is largest in size along c, at −0.55 C/m². Of that, +0.32 comes from the electrons with the atoms held, and −0.87 from the atoms' shifts.", "A plate's most nearly longitudinal thickness vibration has a coupling k² of up to 3.3%, with the plate's normal along c. Along it, the static permittivity with the cell held is 6.4, and the stiffness against stretching is 155 GPa. A shear thickness vibration's k² is up to 8.6%, with the normal along b. Its motion is along (x, y, z) = (0.00, 0.00, 1.00), with an e of 0.49 C/m² in size and a stiffness at zero field of 37.0 GPa. The static permittivity along that normal is 7.7.", "In a film that its substrate holds in the plane, the transverse coefficient e₃₁,f, which is the charge on its faces for a stretch in the plane, is up to 0.71 C/m² in size, with the film's normal along (x, y, z) = (0.00, 0.88, 0.47). With that normal, e₃₁,f is −0.71 C/m² for a stretch along (x, y, z) = (0.00, −0.47, 0.88), against −0.06 for one across that. Of the −0.71, +0.40 comes from the electrons with the atoms held, and −1.11 from the atoms' shifts. The harvesting figure e₃₁,f²/ε is up to 7.6 GPa, with the normal along (x, y, z) = (0.00, 0.87, 0.48), where the film's relative permittivity is 7.5.", "In size, the largest longitudinal d is 5.5 pC/N, along (x, y, z) = (0.00, 0.86, 0.51). The largest voltage coefficient g of a plate with electrodes on its faces, which is d over the free crystal's permittivity, both along its normal, is 78.6 mV m/N, along (x, y, z) = (0.00, 0.85, 0.53). The largest shear coefficient of any cut is 13.1 pC/N in size, with the field along b, and the shear in a plane that contains the field. The hydrostatic coefficient, which is the polarisation that an equal pressure on all sides gives, is 0.5 pC/N in size. For a field along the polar axis, in whichever sense gives the larger result, the least of the three principal strain coefficients is −3.2 pC/N."]}, "run_times": {"this_property": ["r²SCAN DFPT Γ-point phonons, permittivity and Born charges with their ground state (26 atoms, 30 k-points, further k-points of its own for the field's response): 7 s on one H100 GPU.", "r²SCAN single point with Berry-phase polarisation, 7 runs (26 atoms, 50 k-points): 26 to 34 s each on 4 vCPUs (Intel Xeon), summing to 3.4 min.", "Together these used 14 vCPU-minutes and 7 s of an H100."]}}